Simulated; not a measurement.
{"formula": "CrRh5Pt2", "space_group": "I4/mmm", "property": "relaxed structure and formation energy", "method": {"name": "r²SCAN", "program": "dft", "known_error": "On magnetic metals in our tests, it missed measured formation enthalpies by 0.08 eV per atom and volumes by 2% on average. Its competing phases and elements may have used any of our builds. Put on one zero, their energies agreed within 0.13 meV per atom in nine of ten, but about one magnetic run in fifty ended in another state."}, "notes": ["A learned potential took the relaxation's first steps, and DFT finished it. No distortion of lower symmetry was looked for, except any that an order of spins or orbitals brings, so the crystal may be unstable against one.", "The values with spin–orbit coupling rest on a further run, with no atom moved and the spins started along c. All the others leave it out.", "The hull is built from a list of measured and predicted phases of these elements, in the same method. Most of those were relaxed by a learned potential and then loosely by DFT, which in a few left the potential's cell as it was.", "In our tests the cohesive energies of 22 transition metals missed by 0.4 eV per atom on average, and a compound carries its elements' errors in proportion.", "The states at the Fermi level are averaged over about 0.1 eV.", "A label such as Rh1 counts that element's sites, in the structure's order.", "The formation energy is relative to antiferromagnetic bcc Cr, fcc Rh and fcc Pt.", "Our list of phases has no other structure of this formula, so none was compared.", "r²SCAN puts the magnetic metals Cr, Fe and Co too low in energy beside many of their compounds, so one that has been made can seem unstable, most of all where that element is among its competing phases. In our tests, the formation energies of CoSb, Co₂P, Zr₂Co, HfCo₂, FeGe, FeSi and Cr₃Si lay about 0.1 to 0.2 eV per atom above measured ones, but those of Pt's alloys with Cr or Fe (CrPt₃, FePt, FePt₃ and Fe₃Pt) lay about as far below.", "r²SCAN can give a metal moments that are too large, or that the real one lacks, and can choose the wrong order."], "values": {"formation_energy_eV_per_atom": -0.12, "energy_above_hull_meV_per_atom": 35, "cohesive_energy_eV_per_atom": 5.38, "band_gap_eV": 0.0, "states_at_fermi_level_per_eV_per_atom": 0.94, "unenhanced_sommerfeld_coefficient_mJ_per_K2_per_mol_of_atoms": 2.22, "density_g_per_cm3": 14.17, "volume_Å3_per_atom": 14.01, "magnetic_order": "ferrimagnetic", "kind_of_order_is_decided_in_this_method": true, "net_moment_μB_per_formula_unit": 0.52, "formation_energy_with_spin_orbit_eV_per_atom": -0.118, "band_gap_with_spin_orbit_eV": 0.0, "states_at_fermi_level_with_spin_orbit_per_eV_per_atom": 0.98, "dimensions_of_bonding": 3, "is_polar": false, "nearest_neighbours_Å": {"Cr–Rh": 2.65, "Rh–Rh": 2.65, "Pt–Pt": 2.7}, "neighbours": {"Cr": "12 Rh (8 at 2.65 and 4 at 2.70 Å) [cuboctahedron]", "Rh1": "8 Rh at 2.65 Å and 4 Cr at 2.70 Å [cuboctahedron]", "Rh2": "2 Cr at 2.65 Å, 6 Rh (2 at 2.65 and 4 at 2.70 Å) and 4 Pt (2 at 2.75 and 2 at 2.79 Å) [cuboctahedron]", "Pt": "4 Pt at 2.70 Å and 8 Rh (4 at 2.75 and 4 at 2.79 Å) [cuboctahedron]"}, "shortest_distances_of_other_pairs_Å": {"Cr–Cr": 3.81, "Cr–Pt": 3.88}, "lowest_mixture_of_other_formulas": [{"formula": "Rh", "share_of_atoms": 0.625}, {"formula": "CrPt2", "space_group": "I4/mmm", "share_of_atoms": 0.375, "formation_energy_eV_per_atom": -0.413, "structure_is_from": "our own calculations"}], "energy_above_that_mixture_meV_per_atom": 35}, "structure": {"cell": {"a": 3.812, "c": 15.423}, "sites": [["Cr", "2a", 0, 0, 0], ["Rh", "2b", 0, 0, 0.5], ["Rh", "8g", 0, 0.5, 0.1196], ["Pt", "4e", 0, 0, 0.2516]], "relaxed_in": "r²SCAN", "before_relaxation": {"source": "a calculated one from the Alexandria database", "space_group": "I4/mmm", "cell": {"a": 3.84, "c": 15.492}, "sites": [["Cr", "2a", 0, 0, 0], ["Rh", "2b", 0, 0, 0.5], ["Rh", "8g", 0, 0.5, 0.1183], ["Pt", "4e", 0, 0, 0.2523]]}}, "run_times": {"relaxation_and_ground_state": ["The learned potential PET-OMat, first guess at the structure, which DFT may not use (8 atoms): 10 s on 4 vCPUs (AMD EPYC).", "r²SCAN single point, 2 runs (8 atoms, spin-polarised): 18 s (72 k-points) and 39 s (400 k-points, light settings) on 4 vCPUs (AMD EPYC).", "r²SCAN relaxation, 5 runs (spin-polarised): from 14 s (8 atoms, 400 k-points, 6 steps) to 75 s (32 atoms, 196 k-points, 4 steps) on 16 vCPUs (AMD EPYC), summing to 3.1 min.", "r²SCAN single point, 5 runs: from 11 s (8 atoms, 400 k-points, light settings) to 35 s (8 atoms, 800 k-points, spin-polarised) on 4 vCPUs (AMD EPYC), summing to 1.8 min.", "r²SCAN single point, 5 runs (spin-polarised): from 15 s (16 atoms, 200 k-points, light settings) to 42 s (32 atoms, 196 k-points) on 16 vCPUs (AMD EPYC), summing to 2.0 min.", "r²SCAN single point with band energies (8 atoms, 800 k-points, bands at 172 k-points, spin-polarised): 17 s on 16 vCPUs (AMD EPYC).", "r²SCAN single point with density of states (8 atoms, 243 k-points, 1,944-point k-mesh for the density of states, spin-polarised): 16 s on 16 vCPUs (AMD EPYC).", "r²SCAN+SOC single point with density of states (8 atoms, 243 k-points, 1,944-point k-mesh for the density of states): 29 s on 16 vCPUs (AMD EPYC).", "Together these used 1.8 vCPU-hours."]}}